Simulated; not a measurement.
{"formula": "Sc12NbC7", "space_group": "R-3", "property": "optical response and colour of a metal", "method": {"name": "r²SCAN", "program": "dft", "known_error": "In our tests on 21 metals, its reflectance near 633 nm missed the measured one by 4 percentage points in the median, but by 19 to 28 in copper, TiN and AuAl₂, and in an earlier test by 38 in VN."}, "notes": ["The spectrum is that of independent particles, without local fields or spin–orbit coupling. The free electrons' damping isn't calculated, but taken as 0.1 eV. The transitions between bands are smeared by 0.1 eV, and their lifetimes, which would smooth peaks and dips, are left out.", "A reflectance is a flat surface's at normal incidence, and the colour is that of its mirror reflection in daylight. They and ε are means over polarisations. The film is free-standing and has that mean ε, and the sunlight is AM1.5G. The sphere is far smaller than the wavelength, and a value for a range is a mean over photon energy.", "The lowest plasmon is taken as the first energy at which ε₁ rises through zero with an ε₂ under 2, or under 5 if that zero is sharp. The strongest peak of energy loss can lie far higher. Over 8 eV ε₁ often grazes zero, so the plasmon can be many eV wide, and another zero could have counted. Its energy hasn't been tested against measurement."], "values": {"unscreened_plasma_energy_of_free_electrons_eV": 1.56, "polarisation_of_plasmon_and_onset": "none, as they are those of the mean ε", "lowest_plasmon_eV": 13.14, "interband_onset_eV": null, "reflectance_percent": {"450 nm": 33, "550 nm": 42, "633 nm": 42, "650 nm": 43}, "permittivity_at_633_nm": {"ε1": 2.5, "ε2": 12}, "interband_ε2": {"0.5 eV": 39, "0.75 eV": 22, "1 eV": 17, "1.25 eV": 14, "1.5 eV": 18, "2 eV": 12, "3 eV": 7.0, "5 eV": 7.6}, "colour_CIELAB": {"L*": 70, "a*": -2, "b*": 9, "C*": 9}, "sunlight_absorbed_by_an_opaque_piece_percent": 56, "daylight_through_a_10_nm_film_percent": 38, "width_of_hyperbolic_range_eV": 0.0, "absorption_of_a_small_sphere_in_water_um2_per_um3": {"400 to 700 nm": 20, "700 to 1350 nm": 6.8}, "mean_interband_ε2_from_800_to_2500_nm": 20}, "structure": {"cell": {"a": 11.9, "c": 8.09}, "sites": [["Sc", "18f", 0.0298, 0.4425, 0.6577], ["Sc", "18f", 0.049, 0.8814, 0.3259], ["Nb", "3a", 0, 0, 0], ["C", "3b", 0, 0, 0.5], ["C", "18f", 0.0497, 0.8712, 0.8376]], "relaxed_in": "r²SCAN", "starting_structure": "a calculated one from the Alexandria database"}, "ground_state": {"method": "r²SCAN", "program": "dft", "energy_above_hull_meV_per_atom": 29, "magnetic_order": "none"}, "notes_on_the_results": {"notes": ["The free electrons' plasma energy is 1.56 eV (1.6 across c and 1.5 along c). The mean ε₁ first rises through zero at 0.31 eV, but with an ε₂ of 60 that is too damped to count as a plasmon. The lowest zero that is sharp, or has little loss, is the plasmon at 13.14 eV.", "Up to 8 eV, the mean ε₂ of the transitions between bands has a local peak of 9.0 at 4.4 eV. It is already over 1 at 0.3 eV, the lowest energy that is looked at, so no onset is given. A clear window, in which it stays under 1 just above the plasmon, is looked for only where the plasmon lies under 5 eV.", "At 633 nm, depending on the polarisation, it reflects 41% across c and 44% along c, a contrast of 2 points by the unrounded values.", "The absorption of a small sphere of it in water has no strong, clear peak between 0.5 and 5 eV, but rises to 53 μm² per μm³ by 5 eV. The sphere's plasmon needs ε₁ near −3.5 and a small ε₂.", "From 0.3 eV, the lowest energy that is looked at, to 0.66 eV, ε₁ is negative for one polarisation and positive for another, and that is the widest of several such stretches. But to count as hyperbolic it has to be larger in size than ε₂ in both, and no such range is 0.05 eV wide. Within that stretch it comes nearest at 0.30 eV, where ε is −8.3 + 66i across c and 12 + 55i along c."]}, "run_times": {"this_property": ["r²SCAN single point with independent-particle optics (20 atoms, 6×6×6 k-mesh, 251 bands, k·p interpolation between the k-points): 62 s on 16 vCPUs (AMD EPYC)."]}}